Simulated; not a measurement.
{"subject": "a clean grain boundary", "material": "Ru (hcp)", "boundary": "(31-41) twin boundary", "method": "Plane-wave PAW DFT in our DFT code, at 0 K, without vibrations or spin–orbit coupling. The cell is a periodic bicrystal of 76 atoms, with two equivalent boundaries about 12 Å apart. r²SCAN relaxed its atoms (to 0.01 eV/Å, from a shaken start in place of the program's test for saddles) and its third vector, with the other two held at r²SCAN's bulk lattice. The boundary's energy is the bicrystal's excess over the perfect crystal, on the same k-points in the plane. The work of separation is the energy to part one boundary into two faces in the same repeat, so it has no plastic work and no larger reconstruction. The faces are as the cut leaves them, and may keep part of the boundary. r²SCAN relaxed the faces on a coarser mesh, and their energy is on the bicrystal's. The values in PBEsol and RPBE are single points on r²SCAN's structures, scaled evenly to each method's own bulk volume. The bicrystal's mesh has 82 k-points, a Gaussian smearing of 0.15 eV is extrapolated to none, and the smooth cutoff's middle is 450 eV in r²SCAN, 450 eV in PBEsol and 450 eV in RPBE. The search for lower electronic states was on for these energies.", "search": "Potentials only proposed the structures. 695 trials, many with annealing, varied the grains' slide and the boundary's number of atoms, in repeats of up to 2 coincidence cells. Most ran on the learned potential NEP89, and the learned potential PET-MAD ranked the best. The first two searches, which were independent, ended on the same energy. r²SCAN relaxed 2 candidates, and this is the lowest that ended soundly, or the simplest within 0.003 J/m² plus 0.7% of it. The cut is the weakest that the potential found among 66 flat and wavy ones, with the two weakest compared in r²SCAN.", "lab_check": "This sort missed its lab check, of clean boundaries in metals. The median of three of our higher-energy boundaries stood for a polycrystal. The energies were measured hot, and ours are at 0 K. Works of separation are unchecked.", "our_tests": "These are of samples from all our crystals. Of 62 boundaries searched again, about three times as long and from other seeds, 4 fell by 3 to 5% in energy and no other by over 1%. In 30, grains 1.7 times as thick changed the energy by 1.3% on average (at most 6.5%), and the excess volume by 0.03 Å (10% of its mean). Relaxing 13 again, with no symmetry and the program's own tolerances and test for saddles, left 12 within 0.5%, while one grain of the other transformed. On six, VASP's r²SCAN was within 3% of our DFT code's in the work of separation, and in the energy within 4%, or 0.003 J/m² for a twin of 0.02.", "geometry": {"relation": "The upper grain is the lower one turned by 180° about the boundary's normal.", "disorientation_deg": 33, "lower_grain's_directions": {"x": "[-12-1-3]"}, "r²SCAN_lattice_constants_A": [2.704, 2.704, 4.262], "in_series": ["twins by 180° about the boundary's normal"]}, "boundary_energy_J_m2": {"r²SCAN": 2.029, "PBEsol": 2.166, "RPBE": 1.85}, "work_of_separation_J_m2": {"r²SCAN": 4.94, "PBEsol": 5.31, "RPBE": 4.14}, "agreement": "The methods agree on the sign of the boundary's energy, and span 16% of r²SCAN's value. The methods agree on the sign of the work of separation, and span 24% of r²SCAN's value.", "r²SCAN_form": {"about": "A bond joins atoms within 3.24 Å. An atom is disturbed if its nearest shells, of twelve or more atoms, lie, as a root mean square, over a tenth of the shortest bond from their places in either grain. A hole's radius is the distance from its middle to the nearest nucleus. Counts are for one boundary.", "excess_volume_A3_per_A2": 0.3, "repeat_in_coincidence_cells": 1, "repeat's_area_A2": 42.0, "the_boundary's_plane_is": "no mirror or glide plane", "disturbed_atoms_per_nm2": 33.3, "net_bonds_missing_per_nm2": 16.7, "bonds_cut_in_separation_per_nm2": 42.8, "shortest_distances_A": {"bicrystal": {"Ru–Ru": 2.41}, "bulk": {"Ru–Ru": 2.64}}, "roomiest_hole's_radius_A": {"bicrystal": 2.01, "bulk": 1.89}}, "r²SCAN_sites": {"about": "The 12 most disturbed of the boundary's unlike sites, and then the bulk's.", "columns": ["element", "height_over_the_boundary_A", "in_each_repeat", "bonds", "shortest_bond_A", "mean_bond_A", "voronoi_volume_A3", "bader_charge_e"], "rows": [["Ru", 0.06, 1, 10, 2.53, 2.6, 13.5, -0.03], ["Ru", 0.49, 1, 12, 2.43, 2.76, 14.6, -0.03], ["Ru", -0.63, 1, 10, 2.47, 2.6, 13.5, -0.02], ["Ru", 1.28, 1, 10, 2.41, 2.64, 14.0, -0.03], ["Ru", -0.14, 1, 12, 2.65, 2.81, 15.6, -0.02], ["Ru", -1.08, 1, 12, 2.41, 2.75, 14.5, -0.01], ["Ru", 1.05, 1, 11, 2.47, 2.71, 14.7, 0.01], ["Ru", -1.9, 1, 11, 2.43, 2.65, 13.5, -0.03], ["Ru", -1.64, 1, 11, 2.53, 2.7, 14.8, 0.02], ["Ru", -1.0, 1, 12, 2.56, 2.78, 15.1, 0.03], ["Ru", 1.83, 1, 11, 2.54, 2.67, 14.2, 0.03], ["Ru", -2.48, 1, 11, 2.55, 2.66, 14.0, 0.01], ["Ru", "bulk", null, 12, 2.64, 2.67, 13.5, 0.0]]}, "r²SCAN_other_forms": [{"repeat_in_coincidence_cells": 1, "boundary_energy_J_m2": 2.029, "excess_volume_A3_per_A2": 0.3}], "r²SCAN_structure": {"about": "The relaxed bicrystal, in Cartesian Å. One boundary lies at z = 12.50, and the other at about 0.", "cell": [[5.048, 0.0, 0.0], [0.022, 8.328, 0.0], [0.0, 0.0, 24.997]], "atoms": ["Ru 3.27 7.26 0.06", "Ru 3.42 3.51 0.49", "Ru 4.99 5.49 1.05", "Ru 0.94 3.08 1.28", "Ru 1.39 7.91 1.70", "Ru 2.47 5.44 1.83", "Ru 2.86 1.66 2.30", "Ru 3.91 7.58 2.49", "Ru 4.28 3.83 3.04", "Ru 0.33 1.44 3.14", "Ru 0.67 6.04 3.61", "Ru 1.76 3.63 3.75", "Ru 2.12 8.23 4.31", "Ru 3.18 5.84 4.36", "Ru 3.53 2.08 4.90", "Ru 4.65 8.00 5.05", "Ru 4.99 4.30 5.56", "Ru 1.01 1.87 5.66", "Ru 1.40 6.47 6.21", "Ru 2.47 4.05 6.32", "Ru 2.82 0.35 6.85", "Ru 3.93 6.27 6.98", "Ru 4.28 2.52 7.51", "Ru 0.29 0.11 7.60", "Ru 0.67 4.72 8.12", "Ru 1.76 2.31 8.27", "Ru 2.11 6.90 8.80", "Ru 3.19 4.51 8.82", "Ru 3.54 0.76 9.43", "Ru 4.62 6.68 9.58", "Ru 4.97 2.94 10.02", "Ru 1.01 0.50 10.18", "Ru 1.42 5.21 10.60", "Ru 2.45 2.83 10.86", "Ru 3.97 4.83 11.42", "Ru 2.89 7.31 11.50", "Ru 4.30 1.23 11.87", "Ru 0.36 7.19 12.36", "Ru 1.80 1.06 12.56", "Ru 1.65 4.82 12.99", "Ru 0.08 2.83 13.55", "Ru 4.13 5.25 13.78", "Ru 3.68 0.42 14.20", "Ru 2.60 2.88 14.33", "Ru 2.21 6.67 14.80", "Ru 1.16 0.75 14.99", "Ru 0.79 4.50 15.54", "Ru 4.74 6.89 15.64", "Ru 4.40 2.28 16.11", "Ru 3.31 4.70 16.25", "Ru 2.95 0.10 16.81", "Ru 1.89 2.49 16.86", "Ru 1.54 6.25 17.40", "Ru 0.42 0.33 17.55", "Ru 0.08 4.03 18.06", "Ru 4.06 6.46 18.16", "Ru 3.67 1.86 18.71", "Ru 2.60 4.28 18.82", "Ru 2.25 7.98 19.35", "Ru 1.14 2.06 19.48", "Ru 0.79 5.81 20.01", "Ru 4.78 8.21 20.10", "Ru 4.40 3.60 20.62", "Ru 3.31 6.02 20.77", "Ru 2.96 1.42 21.29", "Ru 1.88 3.82 21.32", "Ru 1.53 7.57 21.93", "Ru 0.45 1.64 22.08", "Ru 0.10 5.38 22.52", "Ru 4.06 7.82 22.68", "Ru 3.65 3.12 23.10", "Ru 2.62 5.50 23.36", "Ru 1.10 3.49 23.91", "Ru 2.18 1.02 24.00", "Ru 0.77 7.10 24.36", "Ru 4.71 1.14 24.86"]}, "notes_on_the_results": {"doubts": ["In r²SCAN the cleaved cell is spin-polarised."]}, "run_times": ["search for the boundary's low forms, on the learned potential NEP89 (in LAMMPS) and the learned potential PET-MAD, 2 runs: 283 to 291 s each on 16 vCPUs (AMD EPYC, Intel Xeon).", "r²SCAN relaxation of the bulk, in our DFT code (2 atoms): 21 s on 16 vCPUs (AMD EPYC).", "r²SCAN relaxation of one form of the boundary, with single points of it and of the perfect crystal, in our DFT code, 2 runs (76 atoms): 606 to 663 s each on 16 vCPUs (AMD EPYC).", "r²SCAN single points of the bicrystal and the perfect crystal, in our DFT code, 2 runs (76 atoms): 1,130 to 1,141 s each on 16 vCPUs (AMD EPYC, Intel Xeon).", "search for the weakest cut, on the learned potential PET-MAD (76 atoms): 101 s on 16 vCPUs (AMD EPYC).", "r²SCAN relaxation and single point of the cleaved cell, in our DFT code, in which at least one calculation stopped for want of memory (76 atoms): 5,096 s on 16 vCPUs (AMD EPYC).", "r²SCAN relaxation and single point of the cleaved cell, in our DFT code (76 atoms): 5,705 s on 32 vCPUs (AMD EPYC).", "r²SCAN relaxation and single point of the cleaved cell, in our DFT code (76 atoms): 4,030 s on 16 vCPUs (AMD EPYC).", "PBEsol relaxation of the bulk, in our DFT code (2 atoms): 17 s on 16 vCPUs (AMD EPYC).", "PBEsol single points of the bicrystal and the perfect crystal, in our DFT code (76 atoms): 539 s on 16 vCPUs (AMD EPYC).", "PBEsol single point of the cleaved cell, in our DFT code (76 atoms): 709 s on 16 vCPUs (AMD EPYC).", "RPBE relaxation of the bulk, in our DFT code (2 atoms): 17 s on 16 vCPUs (AMD EPYC).", "RPBE single points of the bicrystal and the perfect crystal, in our DFT code (76 atoms): 640 s on 16 vCPUs (AMD EPYC).", "RPBE single point of the cleaved cell, in our DFT code (76 atoms): 3,140 s on 16 vCPUs (AMD EPYC)."]}